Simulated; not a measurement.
{"what": "the Hf 4f XPS line, atom by atom", "series": ["the Hf 4f line in this stack, by the atom's bonds and depth, with typical atoms of the commonest and the most unlike bondings", "the Hf 4f line of Hf in each bonding at an interface, from that of the amorphous HfO₂ there, by the stack"], "stack": "HfO₂ on GaAs(110)", "model": "The clean cell has 217 atoms and is 11.3 × 12.0 Å in the plane. It repeats 16 Å of GaAs and 11 Å of amorphous HfO₂, with no vacuum. The cell is a periodic stack of 16 Å of GaAs(110), at its own r²SCAN lattice in the plane, and 11 Å of amorphous HfO₂, of about 9.7 g/cm³. The channel's two faces have 10 As–Hf, 10 Ga–O, 2 Ga–H and 2 As–H bonds. The film has just enough oxygen to close every shell. The learned potentials NEP89 and PET-MAD melted the film and cooled it over about 160 ps, with restraints that kept the faces' chosen bonds, the layers and a small dipole, and kept it from crystallising. It was chosen from several such quenches for a clean gap and a weak field in the channel, in r²SCAN. r²SCAN made and undid 12 defects in it, to let it settle, and relaxed its atoms and its period. A real interface has many local structures, and this is only one model. Its faces' As was allowed to bond to the film's metal but not to O, which sets a large dipole. One As atom there is threefold. In HSE06 the film's bands, and probably its defects' levels with them, lie 1.1 eV lower against the channel than on a cation-terminated (001) face, and the barrier for electrons is 1.0 eV in place of 2.1.", "method": "XPS binding energies by ΔSCF in VASP 6.6.1, with plane waves to 420 eV and PAW potentials, in the screened hybrid HSE06, the meta-GGA r²SCAN and the GGA PBEsol, each self-consistent. A binding energy is the total energy with one core electron taken from one atom, less the ground state's, with the atoms held. The valence electrons relax about the hole. The hole is spherical and has no spin, and the other core electrons are frozen, so there are no multiplets, spin–orbit splittings, satellites or widths. The structures were relaxed beforehand in our DFT code's HSE06. The runs have the one k-point (¼, ¼, ¼). The electron leaves the cell, and the hole's periodic images are removed by this study's own solution of Komsa and Pasquarello's model, with the layers' calculated optical permittivities. That leaves a lone hole at its nearest interface, with the thick layer on each side going on for ever, and with any layer of under 8.5 Å between them as it is. No layer has free carriers. The PAW files are As_GW, Ga_d, H, Hf_sv_GW and O. VASP's warning from BRMIX comes once, as a charged cell's run starts from neutral atoms' densities, and is harmless there. Where mixing didn't settle, a run went on by direct minimisation, and any error from FEXCP is that first try's.", "known_errors": "Against measurements, this study's HSE06 values (r²SCAN's at metals) were off on average by 0.32 eV (28.4%) in 55 shifts of atoms at interfaces or defects (with the right sign in 50 of the 51 of 0.3 eV or more), 0.33 eV (12.1%) in 16 shifts between layers (with the right sign in 16 of the 16 of 0.3 eV or more) and 0.42 eV (42% of a typical shift of 1 eV) in 38 lines counted from another element's or from a metal's Fermi level. Our marks are 25% with nine right signs in ten for each of the first two groups, and 0.5 eV for the third. By those, the first misses. Without GeO₂'s values, whose miss led us to change Ge's PAW file, the first group was 0.29 eV (26.6%) off, and the first misses. 49 more measured values have no calculated one. A measured peak's assignment to a bonding is itself often inferred, and some were measured on another shell, as Ga's and Ge's 3d. As a test of the frozen core, HSE06's shifts between gas molecules were set against all-electron ΔSCF in PySCF: Hf 4f was, on average over 3 shifts, 0.29 eV (21%) too large. In r²SCAN, a cell of twice the area moved six shifts in three clean stacks by up to 0.04 eV (4% of a shift of 1 eV), and a 4 × 4 mesh of k-points by up to 0.01. A shift between two layers includes this model's interface dipole. Its error can only be judged from the band offsets, which have the functional's own error too. In our DFT code's HSE06 its barrier for holes from GaAs into amorphous HfO₂, as a mean over its interfaces, is 0.92 eV (38%) over the median of 3 laboratories' measurements, which span 0.8 eV.", "notes": ["A hole and its periodic images can pull an empty level under the filled ones, and the lowest state then has electrons in that level, which sudden photoemission need not put there. Where that happened or was likely, or the run didn't settle, the value is instead that of the state which direct minimisation reaches from the ground state's orbitals, with no empty bands, of which VASP warns. That is so in r²SCAN and PBEsol for Hf168 and Hf130, and in PBEsol for Hf184."], "conventions": "A shift is positive where the binding energy is higher, and counts from a layer's mean line in the clean stack: Hf 4f from that of the amorphous HfO₂. A mean line is that of the layer's regular inner atoms, with their mean initial state and the mean screening of up to three of them. A shift's initial-state part is that of the core's Kohn–Sham level in the ground state, and its final-state part is the rest, which comes from how the hole is screened. Each binding energy is calculated as a difference from the same line in a gas. A shift uses no measured value. The valence edge of GaAs is its bulk's, at the layer's middle in the clean stack, in each functional's own bands, and a crystal's includes spin–orbit coupling. Its distance from this cell's last filled level is our DFT code's, with r²SCAN's for PBEsol. A measurement from the Fermi level is higher by that level's height over the edge. An IAO charge is an atom's charge in our DFT code's intrinsic atomic orbitals, in HSE06, without the hole. Atoms keep their numbers in the clean stack. A depth counts from the plane that divides two layers, which an interface's own atoms can lie on either side of. Interface 1 is the upper (110) face of GaAs under HfO₂. Interface 2 is the lower (110) face of GaAs under HfO₂.", "mean_lines": [{"line": "Hf 4f", "layer": "amorphous HfO₂", "inner_atoms": 20, "of_which_a_hole_counts_in_the_mean": 3, "shift_eV": "the zero", "Hf 4f binding energy from the valence edge of GaAs, less that of gaseous HfF₄ from the vacuum, eV": {"HSE06": -8.44, "r²SCAN": -8.16, "PBEsol": -8.03}, "standard_deviation_of_their_initial_state_shifts_in_PBEsol_eV": 0.19, "slope_of_the_layer's_initial_state_shifts_along_z_in_PBEsol_eV_per_nm": -0.17, "part of the line that is screening by the other layers, in the continuum model, eV": -0.08}], "atoms_with_a_hole": [{"atom": "Hf154", "place": "1.1 Å into the amorphous HfO₂ from interface 1", "bonds_angstrom": {"O175": 2.01, "O137": 2.087, "O135": 2.142, "O139": 2.19, "O102": 2.353, "As89": 2.801, "As87": 2.963}, "iao_charge": 1.41, "Hf 4f shift, eV": {"HSE06": -0.47, "r²SCAN": -0.47, "PBEsol": -0.44}, "parts_of_PBEsol's_shift_eV": {"initial_state": 0.17, "final_state": -0.61}}, {"atom": "Hf162", "place": "1.4 Å into the amorphous HfO₂ from interface 1", "bonds_angstrom": {"O97": 1.886, "O143": 1.942, "O183": 2.077, "O99": 2.173, "O159": 2.229}, "iao_charge": 1.54, "Hf 4f shift, eV": {"HSE06": -0.85, "r²SCAN": -0.83, "PBEsol": -0.78}, "parts_of_PBEsol's_shift_eV": {"initial_state": -0.65, "final_state": -0.13}}, {"atom": "Hf208", "place": "1.9 Å into the amorphous HfO₂ from interface 1", "bonds_angstrom": {"O112": 1.968, "O122": 2.087, "O99": 2.094, "O206": 2.095, "O156": 2.238, "As95": 2.913}, "iao_charge": 1.53, "Hf 4f shift, eV": {"HSE06": -0.13, "r²SCAN": -0.16, "PBEsol": -0.16}, "parts_of_PBEsol's_shift_eV": {"initial_state": 0.17, "final_state": -0.33}}, {"atom": "Hf182", "place": "2.2 Å into the amorphous HfO₂ from interface 1", "bonds_angstrom": {"O135": 1.988, "O145": 2.061, "O120": 2.081, "O100": 2.087, "O171": 2.24, "O173": 2.357}, "iao_charge": 1.6, "Hf 4f shift, eV": {"HSE06": 0.07, "r²SCAN": 0.01, "PBEsol": 0.0}, "parts_of_PBEsol's_shift_eV": {"initial_state": 0.2, "final_state": -0.2}}, {"atom": "Hf130", "place": "5.7 Å into the amorphous HfO₂ from interface 2", "bonds_angstrom": {"O164": 1.947, "O188": 2.004, "O163": 2.031, "O189": 2.085, "O133": 2.138, "O178": 2.581}, "iao_charge": 1.53, "Hf 4f shift, eV": {"HSE06": -0.03, "r²SCAN": -0.05, "PBEsol": -0.03}, "parts_of_PBEsol's_shift_eV": {"initial_state": -0.07, "final_state": 0.04}}, {"atom": "Hf168", "place": "5.2 Å into the amorphous HfO₂ from interface 2", "bonds_angstrom": {"O211": 2.055, "O189": 2.068, "O111": 2.114, "O148": 2.123, "O124": 2.195, "O178": 2.224, "O125": 2.267}, "iao_charge": 1.54, "Hf 4f shift, eV": {"HSE06": 0.17, "r²SCAN": 0.18, "PBEsol": 0.15}, "parts_of_PBEsol's_shift_eV": {"initial_state": 0.16, "final_state": -0.01}}, {"atom": "Hf117", "place": "4.1 Å into the amorphous HfO₂ from interface 2", "bonds_angstrom": {"O193": 2.028, "O144": 2.039, "O129": 2.06, "O180": 2.106, "O197": 2.12, "O186": 2.129}, "iao_charge": 1.48, "Hf 4f shift, eV": {"HSE06": -0.31, "r²SCAN": -0.29, "PBEsol": -0.3}, "parts_of_PBEsol's_shift_eV": {"initial_state": -0.27, "final_state": -0.03}}, {"atom": "Hf184", "place": "3.0 Å into the amorphous HfO₂ from interface 2", "bonds_angstrom": {"O209": 2.008, "O132": 2.055, "O116": 2.12, "O118": 2.175, "O153": 2.183, "O123": 2.234, "O164": 2.242}, "iao_charge": 1.54, "Hf 4f shift, eV": {"HSE06": -0.16, "r²SCAN": -0.15, "PBEsol": -0.12}, "parts_of_PBEsol's_shift_eV": {"initial_state": -0.06, "final_state": -0.06}}, {"atom": "Hf214", "place": "1.7 Å into the amorphous HfO₂ from interface 2", "bonds_angstrom": {"O165": 2.027, "O118": 2.049, "O209": 2.118, "O215": 2.145, "O106": 2.179, "O194": 2.335, "As1": 2.817}, "iao_charge": 1.49, "Hf 4f shift, eV": {"HSE06": -0.37, "r²SCAN": -0.36, "PBEsol": -0.34}, "parts_of_PBEsol's_shift_eV": {"initial_state": 0.05, "final_state": -0.39}}], "agreement_of_the_functionals_on_those_shifts": {"margin": 0.1, "all methods": {"on_each_atom's_sign": {"agree": 7, "disagree": 0, "too_close_to_tell": 2}, "on_each_pair's_order": {"agree": 29, "disagree": 0, "too_close_to_tell": 7}}, "r²SCAN against HSE06": {"on_each_atom's_sign": {"agree": 7, "disagree": 0, "too_close_to_tell": 2}, "on_each_pair's_order": {"agree": 29, "disagree": 0, "too_close_to_tell": 7}, "mean_difference": -0.00444, "mean_absolute_difference_as_percent_of_the_mean_size": 7.0, "mean_absolute_difference_in_changes_between_atoms_as_percent_of_their_mean_size": 8.2}, "PBEsol against HSE06": {"on_each_atom's_sign": {"agree": 7, "disagree": 0, "too_close_to_tell": 2}, "on_each_pair's_order": {"agree": 29, "disagree": 0, "too_close_to_tell": 7}, "mean_difference": 0.00667, "mean_absolute_difference_as_percent_of_the_mean_size": 11.7, "mean_absolute_difference_in_changes_between_atoms_as_percent_of_their_mean_size": 13.7}}, "PBEsol's initial-state shifts of all the Hf atoms, with no hole": [{"layer": "amorphous HfO₂", "bonded_to": "five O and two As", "atoms": 1, "mean_eV": 0.17}, {"layer": "amorphous HfO₂", "bonded_to": "five O and one As", "atoms": 6, "mean_eV": 0.13, "range_eV": [0.01, 0.25]}, {"layer": "amorphous HfO₂", "bonded_to": "six O and one As", "atoms": 2, "mean_eV": 0.12, "range_eV": [0.05, 0.19]}, {"layer": "amorphous HfO₂", "bonded_to": "five O", "atoms": 2, "mean_eV": -0.31, "range_eV": [-0.65, 0.04]}, {"layer": "amorphous HfO₂", "bonded_to": "six O", "atoms": 19, "mean_eV": 0.01, "range_eV": [-0.33, 0.72]}, {"layer": "amorphous HfO₂", "bonded_to": "seven O", "atoms": 8, "mean_eV": 0.08, "range_eV": [-0.09, 0.31]}, {"layer": "amorphous HfO₂", "bonded_to": "eight O", "atoms": 1, "mean_eV": 0.25}], "median minutes for one hole on 32 CPUs, with each functional starting from the last one's orbitals": {"PBEsol": 8.1, "r²SCAN": 8.3, "HSE06": 50.0}, "run_times": ["single points of the ground state in VASP, in PBEsol, then r²SCAN, then HSE06 (217 atoms): 3,605 s on 32 vCPUs (AMD EPYC).", "single points with a core hole in VASP, in PBEsol, then r²SCAN, then HSE06, 9 runs (217 atoms): 3,488 to 6,286 s each on 32 vCPUs (AMD EPYC).", "single points with a core hole and no empty bands in VASP, from PBEsol's ground state, in PBEsol, then r²SCAN, 3 runs (217 atoms): 614 to 1,110 s each on 32 vCPUs (AMD EPYC, Intel Xeon).", "single points with a core hole and no empty bands in VASP, from PBEsol's ground state, in PBEsol (217 atoms): 818 s on 32 vCPUs (AMD EPYC)."]}